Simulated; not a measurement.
{"formula": "Ca2PbSnTe4", "space_group": "P4/mmm", "property": "Mössbauer parameters", "of": {"nucleus": "119Sn"}, "method": {"name": "r²SCAN+rVV10", "program": "dft", "known_error": "In our tests its isomer shifts missed 27 measured ones by 0.12 mm/s on average, and its splittings were typically a quarter off, and too large for tin(II)."}, "notes": ["The parameters are for atoms at rest. Velocities are for the γ ray of 23.87 keV. The splitting has the sign of eQVzz, for the excited level's tabulated quadrupole moment Q of −132 mb (Stone, IAEA, INDC(NDS)-0833, 2021).", "The isomer shift is against CaSnO₃ or SnO₂, from the density at the nucleus by a straight line that is fitted to the measured shifts of 27 sites. How well it ranks similar crystals hasn't been tested.", "Spin–orbit coupling is left out, which can move the gradients at and beside Pb, Sn and Te. In our tests it moved some heavy elements' by next to nothing, and Bi's in Bi₂Se₃ by over half.", "The remaining notes are on the crystal's structure and ground state.", "The ground state's two gaps alone don't show whether spin–orbit coupling has inverted the bands.", "Without spin–orbit coupling, the gap in r²SCAN+rVV10 of a compound of Pb, Bi or Po can be far wider than the real one, as it is in PbTe and Bi₂Te₃.", "With spin–orbit coupling a gap in r²SCAN+rVV10 is usually too narrow, unless the bands are inverted, so it needn't be nearer the real one than the gap without."], "structure": {"cell": {"a": 4.518, "c": 12.788}, "sites": [["Ca", "2g", 0, 0, 0.2504], ["Pb", "1c", 0.5, 0.5, 0], ["Sn", "1d", 0.5, 0.5, 0.5], ["Te", "1a", 0, 0, 0], ["Te", "1b", 0, 0, 0.5], ["Te", "2h", 0.5, 0.5, 0.2529]], "relaxed_in": "r²SCAN+rVV10", "starting_structure": "a calculated one, made by putting other elements into a structure from the Materials Project or the Crystallography Open Database and relaxing it with the learned potential PET-OMat"}, "values": {"sites": {"Sn": {"isomer_shift_mm_per_s": 3.59, "quadrupole_splitting_mm_per_s": -0.08, "Vzz_1e21_V_per_m2": 0.94, "asymmetry": 0, "Vzz_axis": "along c (towards a neighbouring Te)"}}}, "ground_state": {"method": "r²SCAN+rVV10", "program": "dft", "energy_above_hull_meV_per_atom": 9, "magnetic_order": "none"}, "notes_on_the_results": {"notes": ["By Löwdin's projections, Sn's valence shell holds 1.89 s and 1.91 p electrons, of which the p orbital along the axis of Vzz holds 0.63 electrons, and the two across it 0.64 each on average. These counts move charge from anions to cations, so they compare only between sites with like neighbours, and to about 0.03 electron. In our tests an imbalance of under 0.2 electron followed the gradient poorly. In a few test crystals an s electron was worth about +3.6 mm/s of shift, and a p electron −0.4."]}, "run_times": {"this_property": ["r²SCAN+rVV10 single point with electric field gradients (8 atoms, 128 k-points): 14 s on 4 vCPUs (Intel Xeon).", "r²SCAN+rVV10 single point (8 atoms, 128 k-points): 18 s on 4 vCPUs (Intel Xeon).", "Together these used 2.1 vCPU-minutes."]}}